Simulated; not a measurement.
{"series": "Loss of iBu from M(iBu)Cl3 as a radical, in the gas", "what_changes": "the central atom, M", "about": "These values are gathered from the members' own records, and the series may have further members that aren't given here. A pair of members is compared in the methods that have both. The methods disagree on it if two put it in opposite orders, each by more than any stated margin, and it's otherwise too close to tell if one is within that margin. Signs are counted likewise. A percentage is null where the mean size is within the margin. Agreement between methods doesn't show that they're right.", "quantities": [{"quantity": "the reaction's enthalpy at 298 K, in kJ/mol", "methods_and_checks": [{"for": ["Ti(iBu)Cl3", "Zr(iBu)Cl3", "Hf(iBu)Cl3", "V(iBu)Cl3"], "about": "Single points, in Gaussian bases, on PBE0-D3(BJ) structures, with shared vibrational and spin–orbit terms. CCSD(T) is in a triple-zeta basis, with MP2's correction to quadruple zeta. A member may never have been made. The check that follows covers only the members that are marked as within it. On 30 measured transition metals' bond enthalpies (nearly all to F, Cl or methyl, and none of them to Zr or Hf), ωB97M-V is off by a mean of 18 kJ/mol (4.8%), and passes the marks that were set beforehand."}, {"for": ["Si(iBu)Cl3", "Ge(iBu)Cl3", "Sn(iBu)Cl3"], "about": "Single points, in Gaussian bases, on PBE0-D3(BJ) structures, with shared vibrational and spin–orbit terms. CCSD(T) is in a triple-zeta basis, with MP2's correction to quadruple zeta. A member may never have been made. The check that follows covers only the members that are marked as within it. On 36 measured main-group bond enthalpies (nearly all to H, halogens or alkyls, and none of them to Ga or In), ωB97M-V is off by a mean of 10 kJ/mol (3.1%), and passes the marks that were set beforehand."}], "members": [{"member": "Ti(iBu)Cl3", "note": "It's within the check. ωB97M-V's reaction energy is 26 kJ/mol below CCSD(T)'s 234 (both electronic), so the main value is unsure.", "ωB97M-V": 197.8, "PBE0-D3(BJ)": 202.2, "r²SCAN-D4": 214.7, "ωB97M(2)": 218.6, "CCSD(T)": 224.2}, {"member": "Zr(iBu)Cl3", "ωB97M-V": 283.6, "PBE0-D3(BJ)": 277.2, "r²SCAN-D4": 267.2, "ωB97M(2)": 286.4, "CCSD(T)": 286.5}, {"member": "Hf(iBu)Cl3", "ωB97M-V": 310.8, "PBE0-D3(BJ)": 299.9, "r²SCAN-D4": 288.9, "ωB97M(2)": 315.7, "CCSD(T)": 309.9}, {"member": "V(iBu)Cl3", "note": "It's within the check. ωB97M-V's reaction energy is 29 kJ/mol below CCSD(T)'s 203 (both electronic), so the main value is unsure. The DFT code warned of VCl3 in CCSD(T) (reference not lowest), so that method's value is less sure.", "ωB97M-V": 164.4, "PBE0-D3(BJ)": 167.5, "r²SCAN-D4": 185.5, "ωB97M(2)": 196.7, "CCSD(T)": 193.1}, {"member": "Si(iBu)Cl3", "note": "It's within the check.", "ωB97M-V": 387.5, "PBE0-D3(BJ)": 364.1, "r²SCAN-D4": 344.6, "ωB97M(2)": 389.2, "CCSD(T)": 382.0}, {"member": "Ge(iBu)Cl3", "note": "It's within the check.", "ωB97M-V": 321.2, "PBE0-D3(BJ)": 310.1, "r²SCAN-D4": 290.9, "ωB97M(2)": 333.5, "CCSD(T)": 333.0}, {"member": "Sn(iBu)Cl3", "note": "It's within the check.", "ωB97M-V": 280.7, "PBE0-D3(BJ)": 268.0, "r²SCAN-D4": 249.0, "ωB97M(2)": 289.6, "CCSD(T)": 287.6}], "agreement": {"margin": 4.0, "all methods": {"on_each_member's_sign": {"agree": 7, "disagree": 0}, "on_each_pair's_order": {"agree": 19, "disagree": 0, "too_close_to_tell": 2}}, "PBE0-D3(BJ) against ωB97M-V": {"on_each_member's_sign": {"agree": 7, "disagree": 0}, "on_each_pair's_order": {"agree": 20, "disagree": 0, "too_close_to_tell": 1}, "mean_difference": -8.14, "mean_absolute_difference_as_percent_of_the_mean_size": 3.7, "mean_absolute_difference_in_changes_between_members_as_percent_of_their_mean_size": 12.7}, "r²SCAN-D4 against ωB97M-V": {"on_each_member's_sign": {"agree": 7, "disagree": 0}, "on_each_pair's_order": {"agree": 19, "disagree": 0, "too_close_to_tell": 2}, "mean_difference": -15.0, "mean_absolute_difference_as_percent_of_the_mean_size": 9.3, "mean_absolute_difference_in_changes_between_members_as_percent_of_their_mean_size": 32.0}, "ωB97M(2) against ωB97M-V": {"on_each_member's_sign": {"agree": 7, "disagree": 0}, "on_each_pair's_order": {"agree": 20, "disagree": 0, "too_close_to_tell": 1}, "mean_difference": 12.0, "mean_absolute_difference_as_percent_of_the_mean_size": 4.3, "mean_absolute_difference_in_changes_between_members_as_percent_of_their_mean_size": 14.3}, "CCSD(T) against ωB97M-V": {"on_each_member's_sign": {"agree": 7, "disagree": 0}, "on_each_pair's_order": {"agree": 20, "disagree": 0, "too_close_to_tell": 1}, "mean_difference": 10.0, "mean_absolute_difference_as_percent_of_the_mean_size": 4.3, "mean_absolute_difference_in_changes_between_members_as_percent_of_their_mean_size": 17.6}}}, {"quantity": "the length of the bond that breaks, in Å", "methods_and_checks": ["Relaxed in PBE0-D3(BJ), in the DFT code. On 33 measured gas-phase bond lengths, PBE0-D3(BJ) is off by a mean of 0.009 Å (0.5%), and passes the marks that were set beforehand."], "members": [{"member": "Ti(iBu)Cl3", "PBE0-D3(BJ)": 2.009}, {"member": "Zr(iBu)Cl3", "PBE0-D3(BJ)": 2.16}, {"member": "Hf(iBu)Cl3", "PBE0-D3(BJ)": 2.15}, {"member": "V(iBu)Cl3", "PBE0-D3(BJ)": 1.971}, {"member": "Si(iBu)Cl3", "PBE0-D3(BJ)": 1.853}, {"member": "Ge(iBu)Cl3", "PBE0-D3(BJ)": 1.935}, {"member": "Sn(iBu)Cl3", "PBE0-D3(BJ)": 2.133}]}]}